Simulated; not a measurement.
{"what": "the S 2p, Al 2p and O 1s XPS lines at a defect", "defect": "a vacancy of O", "passivant": "S", "place": "0.4 Å into the amorphous Al₂O₃ from interface 1, amorphous In₃GaZn₂O₈ under amorphous Al₂O₃", "stack": "amorphous Al₂O₃ on amorphous In₃GaZn₂O₈", "series": ["XPS lines: S, at the vacancy that O134 leaves in a stack of amorphous Al₂O₃ on amorphous InGa₃Zn₂O₈, and in stacks made from the same glass, by the channel's share of In among In and Ga"], "model": "The clean cell has 270 atoms and is 11.0 × 11.0 Å in the plane. It repeats 15 Å of amorphous In₃GaZn₂O₈ and 12 Å of amorphous Al₂O₃, with no vacuum. The periodic stack has 15 Å of amorphous In₃GaZn₂O₈ and 12 Å of amorphous Al₂O₃, with two abrupt interfaces and no hydrogen. Both glasses were melted and quenched together, with walls to keep their cations from mixing, on the learned potential NEP89, and then annealed on the learned potential PET-MAD, while a restraint kept the layers from polarising along the normal. This one was chosen from 8 that r²SCAN relaxed, by their energies, gaps, built-in fields and odd coordinations. It was quenched as InGaZnO₄, and In then replaced half of the Ga, evenly in depth and on the sites with more neighbours. r²SCAN aged it by keeping whichever of 882 local disturbances lowered it, and relaxed its atoms and its period at a fixed area. The glass rearranged on that replacement, with atoms moving by up to 2.1 Å, so a site may have other neighbours than in the InGaZnO₄ stack. It is one model of many possible local structures.", "method": "XPS binding energies by ΔSCF in VASP 6.6.1, with plane waves to 420 eV and PAW potentials, in the screened hybrid HSE06, the meta-GGA r²SCAN and the GGA PBEsol, each self-consistent. A binding energy is the total energy with one core electron taken from one atom, less the ground state's, with the atoms held. The valence electrons relax about the hole. The hole is spherical and has no spin, and the other core electrons are frozen, so there are no multiplets, spin–orbit splittings, satellites or widths. The structures were relaxed beforehand in our DFT code's HSE06. The runs have the one k-point (¼, ¼, ¼). The electron leaves the cell, and the hole's periodic images are removed by this study's own solution of Komsa and Pasquarello's model, with the layers' calculated optical permittivities. That leaves a lone hole at its nearest interface, with the thick layer on each side going on for ever, and with any layer of under 8.5 Å between them as it is. No layer has free carriers. The defect has the lowest form that a search found near its site, from starts that were built by rule or proposed by learned potentials. It's named as it was built, and its bonds show what it became. Only a few of the added and near atoms have a hole. Most near ones were picked for a bond to an added atom or for the largest change of their potential in our DFT code, so they aren't typical. Each charge has the spin that a search for lower electronic states found in our DFT code, and keeps it with the hole. Of the charges that stayed at the defect, those given are up to three that HSE06 has lowest as the Fermi level crosses the upper half of the gap of amorphous In₃GaZn₂O₈, with the one at its top, and the neutral one of a bare O vacancy. None under −4 was tried, and those over +4 only for some impurities and added protons. The defect's own images are removed by that model too, with static permittivities, and its cell is lined up with the clean stack at the far atoms. The PAW files are Al_GW, Ga_d, In_d, O, S_GW and Zn. VASP's warning from BRMIX comes once, as a charged cell's run starts from neutral atoms' densities, and is harmless there. Where mixing didn't settle, a run went on by direct minimisation, and any error from FEXCP is that first try's.", "known_errors": "Against measurements, this study's HSE06 values (r²SCAN's at metals) were off on average by 0.32 eV (28.4%) in 55 shifts of atoms at interfaces or defects (with the right sign in 50 of the 51 of 0.3 eV or more), 0.33 eV (12.1%) in 16 shifts between layers (with the right sign in 16 of the 16 of 0.3 eV or more) and 0.42 eV (42% of a typical shift of 1 eV) in 38 lines counted from another element's or from a metal's Fermi level. Our marks are 25% with nine right signs in ten for each of the first two groups, and 0.5 eV for the third. By those, the first misses. Without GeO₂'s values, whose miss led us to change Ge's PAW file, the first group was 0.29 eV (26.6%) off, and the first misses. 49 more measured values have no calculated one. A measured peak's assignment to a bonding is itself often inferred, and some were measured on another shell, as Ga's and Ge's 3d. Of the shifts in the first two groups, O's 12 were 0.50 eV (32.1%) off. As a test of the frozen core, HSE06's shifts between gas molecules were set against all-electron ΔSCF in PySCF: S 2p was, on average over 2 shifts, 0.52 eV (7%) too large; Al 2p was, on average over 2 shifts, 0.15 eV (12%) off; O 1s was, on average over 15 shifts, 0.02 eV (1%) off. In r²SCAN, a cell of twice the area moved six shifts in three clean stacks by up to 0.04 eV (4% of a shift of 1 eV), and a 4 × 4 mesh of k-points by up to 0.01. A shift between two layers includes this model's interface dipole. Its error can only be judged from the band offsets, which have the functional's own error too. Over this study's defects the size checks average 0.02, 0.03 and 0.07 eV at charges 0, ±1 and ±2 (about 9, 3 and 6% of the initial-state changes), though far-reaching forms have none. At ±3 and ±4, where few have one, the correction for the defect's images averages 0.4 eV (25%). No higher charge has one, so those are the least sure. ", "notes": ["With the defect in charge +6, the passivant has left the vacancy's neighbours, and bonds only to O84, O112 and O130; S271 lies 1.7 Å from the site of O134, on which it was put; 30 bonds beyond the defect's own atoms have formed or broken, so the changes include a rearrangement of the stack; the far atoms' levels scatter by up to 0.16 eV about the model of its charge (16% of a shift of 1 eV), so the correction and line-up that all its values share are less sure. ", "With the defect in charge +4, the passivant has left the vacancy's neighbours, and bonds only to O84 and O112; S271 lies 2.4 Å from the site of O134, on which it was put; 21 bonds beyond the defect's own atoms have formed or broken, so the changes include a rearrangement of the stack.", "With the defect in charge 0, 4 bonds beyond the defect's own atoms have formed or broken, so the changes include a rearrangement of the stack.", "No value is given where the hole pulls an empty level under the filled ones, and draws electrons into it, which sudden photoemission need not do. That is so in r²SCAN and PBEsol for S271 in charge +6."], "conventions": "A shift is positive where the binding energy is higher, and counts from a layer's mean line in the clean stack: Al 2p and O 1s from that of the amorphous Al₂O₃ and O 1s from that of the amorphous In₃GaZn₂O₈. A mean line is that of the layer's regular inner atoms, with their mean initial state and the mean screening of up to three of them. A shift's initial-state part is that of the core's Kohn–Sham level in the ground state, and its final-state part is the rest, which comes from how the hole is screened. Where both layers have an element, each atom's shift counts from the layer in which it lies. No shift between the two layers is given, since this model's interface dipole is probably far from a real stack's. Each binding energy is calculated as a difference from the same line in a gas, and put on an absolute scale by the measured S 2p₃/₂ at 170.2 eV in H₂S (as given in Jolly, Lawrence Berkeley Laboratory report LBL-2565, 1974), Al 2p at 79.33 eV in Al(C₅H₇O₂)₃ (as given in Schaaf, Lawrence Berkeley Laboratory preprint LBL-4176, 1975, on an old scale that is probably about 0.2 eV low) and O 1s at 539.9 eV in H₂O (as given in Huang, J. Chem. Theory Comput., 20, 7990, 2024). A shift uses no measured value. The valence edge of amorphous In₃GaZn₂O₈ is its bulk's, at the layer's middle in the clean stack, in each functional's own bands, and a crystal's includes spin–orbit coupling. Its distance from this cell's last filled level is our DFT code's, with r²SCAN's for PBEsol. A measurement from the Fermi level is higher by that level's height over the edge. An IAO charge is an atom's charge in our DFT code's intrinsic atomic orbitals, in HSE06, without the hole. Atoms keep their numbers in the clean stack. A depth counts from the plane that divides two layers, which an interface's own atoms can lie on either side of. Interface 1 is amorphous In₃GaZn₂O₈ under amorphous Al₂O₃. Interface 2 is amorphous In₃GaZn₂O₈ over amorphous Al₂O₃. Added atoms follow the last. A change is an atom's binding energy with the defect, less its own in the clean stack. Places in Å count from the defect's centre, with z across the layers. In the model of the images the defect is three Gaussian charges of either sign, at that centre and 4 Å above and below it, which add up to its own and are fitted to the far atoms' levels.", "mean_lines_of_the_clean_stack": [{"line": "O 1s", "layer": "amorphous In₃GaZn₂O₈", "inner_atoms": 47, "of_which_a_hole_counts_in_the_mean": 3, "shift_eV": "the zero", "O 1s binding energy from the valence edge of amorphous In₃GaZn₂O₈, eV": {"HSE06": 527.79, "r²SCAN": 528.61, "PBEsol": 528.94}, "standard_deviation_of_their_initial_state_shifts_in_PBEsol_eV": 0.36, "slope_of_the_layer's_initial_state_shifts_along_z_in_PBEsol_eV_per_nm": 0.07, "part of the line that is screening by the other layers, in the continuum model, eV": 0.03}, {"line": "Al 2p", "layer": "amorphous Al₂O₃", "inner_atoms": 25, "of_which_a_hole_counts_in_the_mean": 3, "shift_eV": "the zero", "Al 2p binding energy on a scale that puts the mean O 1s line of the amorphous Al₂O₃ at 531 eV, eV": {"HSE06": 74.49, "r²SCAN": 74.42, "PBEsol": 74.34}, "standard_deviation_of_their_initial_state_shifts_in_PBEsol_eV": 0.36, "slope_of_the_layer's_initial_state_shifts_along_z_in_PBEsol_eV_per_nm": 0.36, "part of the line that is screening by the other layers, in the continuum model, eV": -0.06}, {"line": "O 1s", "layer": "amorphous Al₂O₃", "inner_atoms": 37, "of_which_a_hole_counts_in_the_mean": 3, "shift_eV": "the zero", "standard_deviation_of_their_initial_state_shifts_in_PBEsol_eV": 0.4, "slope_of_the_layer's_initial_state_shifts_along_z_in_PBEsol_eV_per_nm": 0.36, "part of the line that is screening by the other layers, in the continuum model, eV": -0.06}], "the_same_atoms_in_the_clean_stack": [{"atom": "Al182", "place": "1.3 Å into the amorphous Al₂O₃ from interface 1", "bonds_angstrom": {"O210": 1.773, "O113": 1.785, "O134": 1.8, "O62": 1.812}, "iao_charge": 1.36, "Al 2p shift, eV": {"HSE06": 0.5, "r²SCAN": 0.48, "PBEsol": 0.43}, "parts_of_PBEsol's_shift_eV": {"initial_state": 0.44, "final_state": -0.01}}, {"atom": "O130", "place": "2.2 Å into the amorphous In₃GaZn₂O₈ from interface 1", "bonds_angstrom": {"Al149": 1.744, "In31": 2.001, "In40": 2.139}, "bond_angles_degrees": [98, 113, 147], "iao_charge": -0.88, "O 1s shift, eV": {"HSE06": -0.29, "r²SCAN": -0.27, "PBEsol": -0.3}, "parts_of_PBEsol's_shift_eV": {"initial_state": -0.88, "final_state": 0.58}}], "with_the_defect": [{"charge": "+6", "net_spin_moment_mu_B": 0, "Fermi levels at which our DFT code's HSE06 has it lowest of the charges that stayed at the defect, in eV over the valence edge of amorphous In₃GaZn₂O₈ where that layer comes nearest, in a gap of 2.26 eV": [0.0], "place": "1.1 Å into the amorphous In₃GaZn₂O₈ from interface 1", "new_bonds_angstrom": {"Ga7–O83": 1.89, "In14–O225": 2.26, "Ga18–O129": 2.04, "In23–O238": 2.29, "In30–O127": 2.22, "In31–O218": 2.06, "In39–O72": 2.2, "Zn44–O104": 2.09, "Zn47–O268": 2.02, "Zn59–O138": 1.88, "O73–Al151": 1.93, "O84–S271": 1.48, "O98–Al182": 2.01, "O105–Al153": 2.02, "O112–S271": 1.55, "O115–Al182": 1.92, "O130–S271": 1.61, "O139–Al141": 2.1, "Al149–O246": 1.75}, "broken_bonds_angstrom": {"Ga7–O84": 2.99, "In14–O84": 3.83, "In21–O72": 2.93, "In25–O225": 2.78, "In29–O104": 3.06, "In30–O218": 3.22, "In31–O112": 2.68, "In40–O105": 3.65, "In40–O130": 2.56, "Zn44–O138": 2.56, "Zn47–O240": 3.04, "Zn59–O112": 2.8, "O83–Al168": 2.75, "Al151–O233": 2.6}, "atoms_with_a_hole": [{"atom": "S271", "which": "added", "place": "1.1 Å into the amorphous In₃GaZn₂O₈ from interface 1", "bonds_angstrom": {"O84": 1.479, "O112": 1.548, "O130": 1.606}, "bond_angles_degrees": [100, 103, 106], "iao_charge": 1.72, "S 2p₃/₂ binding energy from the valence edge of amorphous In₃GaZn₂O₈, eV": {"HSE06": 167.79}}, {"atom": "Al182", "which": "3.6 Å from the defect's centre", "place": "2.1 Å into the amorphous Al₂O₃ from interface 1", "bonds_angstrom": {"O210": 1.732, "O113": 1.847, "O62": 1.881, "O115": 1.922, "O98": 2.009}, "iao_charge": 1.35, "Al 2p shift, eV": {"HSE06": 2.36, "r²SCAN": 2.27, "PBEsol": 2.11}, "parts_of_PBEsol's_shift_eV": {"initial_state": 2.11, "final_state": 0.0}, "change_eV": {"HSE06": 1.86, "r²SCAN": 1.8, "PBEsol": 1.68}, "parts_of_PBEsol's_change_eV": {"initial_state": 1.67, "final_state": 0.01}}, {"atom": "O130", "which": "bonded to the added S", "place": "1.8 Å into the amorphous In₃GaZn₂O₈ from interface 1", "bonds_angstrom": {"S271": 1.606, "Al149": 1.929, "In31": 2.353}, "bond_angles_degrees": [108, 113, 120], "iao_charge": -0.76, "O 1s shift, eV": {"HSE06": 4.71, "r²SCAN": 4.57, "PBEsol": 4.17}, "parts_of_PBEsol's_shift_eV": {"initial_state": 3.72, "final_state": 0.45}, "change_eV": {"HSE06": 5.0, "r²SCAN": 4.83, "PBEsol": 4.46}, "parts_of_PBEsol's_change_eV": {"initial_state": 4.61, "final_state": -0.15}}], "near_atoms_angstrom": {"S271": [0.0, 0.0, 0.0], "O84": [-0.07, 1.3, -0.71], "O112": [-1.26, -0.74, -0.51], "O130": [1.13, -0.85, -0.75], "Al179": [-2.49, -1.0, 0.85], "Al149": [2.62, 0.4], "Zn59": [-1.81, 1.8, -1.56], "O105": [2.65, 0.06, 1.42], "O62": [-2.32, 0.4, 1.89], "O113": [0.44, 1.84, 2.59], "Al169": [2.05, 1.64, 1.85], "In31": [0.06, -2.55, -1.97], "O119": [2.03, 2.66, 0.39], "Al182": [-1.17, 1.14, 3.17], "O106": [-2.2, -2.7, 1.11], "In40": [2.94, 0.21, -2.22], "O117": [0.28, -3.73, -0.13]}, "PBEsol's initial-state changes of the near atoms' lines, with no hole, eV": {"O84 1s": 3.0, "O112 1s": 3.94, "O130 1s": 4.61, "Al179 2p": 1.77, "Al149 2p": 1.92, "Zn59 2p": 1.69, "O105 1s": 1.53, "O62 1s": 1.58, "O113 1s": 1.33, "Al169 2p": 1.32, "In31 3d": 1.68, "O119 1s": 1.17, "Al182 2p": 1.67, "O106 1s": 1.34, "In40 3d": 1.96, "O117 1s": 1.45}}, {"charge": "+4", "net_spin_moment_mu_B": 0, "place": "1.3 Å into the amorphous In₃GaZn₂O₈ from interface 1", "new_bonds_angstrom": {"Ga7–O83": 1.93, "In23–O238": 2.3, "In30–O127": 2.3, "In31–O218": 2.09, "In39–O72": 2.27, "Zn47–O268": 2.09, "Zn59–O138": 1.99, "O73–Al151": 1.95, "O84–S271": 1.64, "O98–Al182": 2.06, "O105–Al153": 1.98, "O112–S271": 1.66, "O115–Al182": 1.92, "O139–Al141": 2.17, "Al149–O246": 1.78}, "broken_bonds_angstrom": {"Ga7–O84": 2.4, "In21–O72": 2.87, "In30–O218": 3.0, "In31–O112": 3.11, "In40–O105": 3.57, "Zn47–O240": 3.05, "O83–Al168": 2.77, "Al151–O233": 2.59}, "atoms_with_a_hole": [{"atom": "S271", "which": "added", "place": "1.3 Å into the amorphous In₃GaZn₂O₈ from interface 1", "bonds_angstrom": {"O84": 1.641, "O112": 1.662}, "bond_angles_degrees": [98], "iao_charge": 0.77, "S 2p₃/₂ binding energy from the valence edge of amorphous In₃GaZn₂O₈, eV": {"HSE06": 163.75, "r²SCAN": 164.26, "PBEsol": 164.27}}, {"atom": "Al182", "which": "3.5 Å from the defect's centre", "place": "2.1 Å into the amorphous Al₂O₃ from interface 1", "bonds_angstrom": {"O210": 1.741, "O113": 1.831, "O62": 1.847, "O115": 1.919, "O98": 2.063}, "iao_charge": 1.35, "Al 2p shift, eV": {"HSE06": 1.86, "r²SCAN": 1.79, "PBEsol": 1.66}, "parts_of_PBEsol's_shift_eV": {"initial_state": 1.67, "final_state": -0.01}, "change_eV": {"HSE06": 1.35, "r²SCAN": 1.32, "PBEsol": 1.23}, "parts_of_PBEsol's_change_eV": {"initial_state": 1.23, "final_state": 0.0}}, {"atom": "O130", "which": "2.5 Å from the defect's centre", "place": "2.0 Å into the amorphous In₃GaZn₂O₈ from interface 1", "bonds_angstrom": {"Al149": 1.767, "In31": 2.07, "In40": 2.155}, "bond_angles_degrees": [93, 118, 131], "iao_charge": -0.85, "O 1s shift, eV": {"HSE06": 1.33, "r²SCAN": 1.27, "PBEsol": 1.17}, "parts_of_PBEsol's_shift_eV": {"initial_state": 0.96, "final_state": 0.21}, "change_eV": {"HSE06": 1.62, "r²SCAN": 1.54, "PBEsol": 1.47}, "parts_of_PBEsol's_change_eV": {"initial_state": 1.85, "final_state": -0.38}}], "near_atoms_angstrom": {"S271": [0.0, 0.0, 0.0], "O84": [-0.77, 1.43, 0.21], "O112": [-1.32, -0.9, -0.44], "O130": [1.45, -1.92, -0.76], "Zn59": [-1.99, 1.07, -1.34], "O119": [2.02, 1.8, 0.54], "Al179": [-2.26, -1.64, 0.91], "Al169": [2.09, 0.75, 1.99], "O113": [0.57, 1.09, 2.85], "O62": [-2.22, -0.39, 2.15], "O105": [2.76, -0.82], "Ga7": [0.82, 3.23, 0.14], "Al149": [2.65, -2.14, 0.51], "In40": [2.76, -0.71, -1.97], "O241": [-1.09, 1.31, -3.04], "Al182": [-1.04, 0.36, 3.35], "O90": [1.99, 0.95, -2.91]}, "PBEsol's initial-state changes of the near atoms' lines, with no hole, eV": {"O84 1s": 2.12, "O112 1s": 2.77, "O130 1s": 1.85, "Zn59 2p": 1.05, "O119 1s": 1.0, "Al179 2p": 1.2, "Al169 2p": 1.02, "O113 1s": 0.84, "O62 1s": 1.02, "O105 1s": 0.99, "Ga7 2p": 0.89, "Al149 2p": 0.86, "In40 3d": 1.38, "O241 1s": 0.78, "Al182 2p": 1.23, "O90 1s": 1.05}}, {"charge": "0", "net_spin_moment_mu_B": 0, "Fermi levels at which our DFT code's HSE06 has it lowest of the charges that stayed at the defect, in eV over the valence edge of amorphous In₃GaZn₂O₈ where that layer comes nearest, in a gap of 2.26 eV": [1.75, 2.26], "place": "0.4 Å into the amorphous Al₂O₃ from interface 1", "new_bonds_angstrom": {"O105–Al153": 1.96, "O115–Al182": 2.18, "Al149–O246": 1.99, "Al149–S271": 2.45, "Al171–S271": 2.43, "Al179–S271": 2.39, "Al182–S271": 2.33}, "broken_bonds_angstrom": {"In40–O105": 3.45}, "atoms_with_a_hole": [{"atom": "S271", "which": "added", "place": "0.4 Å into the amorphous Al₂O₃ from interface 1", "bonds_angstrom": {"Al182": 2.331, "Al179": 2.392, "Al171": 2.432, "Al149": 2.452}, "iao_charge": -0.42, "S 2p₃/₂ binding energy on a scale that puts the mean O 1s line of the amorphous Al₂O₃ at 531 eV, eV": {"HSE06": 160.75, "r²SCAN": 160.65, "PBEsol": 160.73}}, {"atom": "Al182", "which": "bonded to the added S", "place": "1.5 Å into the amorphous Al₂O₃ from interface 1", "bonds_angstrom": {"O210": 1.803, "O113": 1.804, "O62": 1.864, "O115": 2.18, "S271": 2.331}, "iao_charge": 1.22, "Al 2p shift, eV": {"HSE06": 0.42, "r²SCAN": 0.39, "PBEsol": 0.33}, "parts_of_PBEsol's_shift_eV": {"initial_state": 0.61, "final_state": -0.28}, "change_eV": {"HSE06": -0.09, "r²SCAN": -0.09, "PBEsol": -0.11}, "parts_of_PBEsol's_change_eV": {"initial_state": 0.17, "final_state": -0.28}}, {"atom": "O130", "which": "2.9 Å from the defect's centre", "place": "2.2 Å into the amorphous In₃GaZn₂O₈ from interface 1", "bonds_angstrom": {"Al149": 1.761, "In40": 2.059, "In31": 2.088}, "bond_angles_degrees": [98, 117, 140], "iao_charge": -0.86, "O 1s shift, eV": {"HSE06": 0.21, "r²SCAN": 0.21, "PBEsol": 0.15}, "parts_of_PBEsol's_shift_eV": {"initial_state": -0.27, "final_state": 0.42}, "change_eV": {"HSE06": 0.5, "r²SCAN": 0.48, "PBEsol": 0.45}, "parts_of_PBEsol's_change_eV": {"initial_state": 0.61, "final_state": -0.16}}], "near_atoms_angstrom": {"S271": [0.0, 0.0, 0.0], "Al182": [-0.82, 1.85, 1.15], "Al179": [-2.27, -0.15, -0.75], "Al171": [0.18, -0.75, 2.31], "Al149": [2.18, -0.27, -1.09], "O62": [-2.44, 1.3, 0.4], "O210": [-0.77, 0.84, 2.64], "O106": [-2.05, -1.99, -0.62], "O130": [1.32, -0.02, -2.6], "O82": [2.02, -0.11, 2.12], "O105": [2.82, 1.05, -0.18], "O204": [2.48, -1.75, -0.25], "O112": [-1.81, 0.2, -2.44], "O229": [0.79, -2.39, 1.75], "O113": [0.62, 2.92, 0.97], "In25": [-0.51, -3.17, 0.23], "In31": [-0.35, -1.22, -2.97]}, "PBEsol's initial-state changes of the near atoms' lines, with no hole, eV": {"Al182 2p": 0.17, "Al179 2p": -0.02, "Al171 2p": -0.37, "Al149 2p": 0.22, "O62 1s": -0.19, "O210 1s": -0.22, "O106 1s": -0.06, "O130 1s": 0.61, "O82 1s": -0.52, "O105 1s": 0.18, "O204 1s": -0.11, "O112 1s": 0.16, "O229 1s": -0.24, "O113 1s": -0.28, "In25 3d": 0.16, "In31 3d": 0.33}}], "agreement_of_the_functionals_on_the_changes": {"margin": 0.1, "all methods": {"on_each_atom's_sign": {"agree": 5, "disagree": 0, "too_close_to_tell": 1}, "on_each_pair's_order": {"agree": 15, "disagree": 0}}, "r²SCAN against HSE06": {"on_each_atom's_sign": {"agree": 5, "disagree": 0, "too_close_to_tell": 1}, "on_each_pair's_order": {"agree": 15, "disagree": 0}, "mean_difference": -0.06, "mean_absolute_difference_as_percent_of_the_mean_size": 3.5, "mean_absolute_difference_in_changes_between_atoms_as_percent_of_their_mean_size": 3.6}, "PBEsol against HSE06": {"on_each_atom's_sign": {"agree": 5, "disagree": 0, "too_close_to_tell": 1}, "on_each_pair's_order": {"agree": 15, "disagree": 0}, "mean_difference": -0.177, "mean_absolute_difference_as_percent_of_the_mean_size": 10.2, "mean_absolute_difference_in_changes_between_atoms_as_percent_of_their_mean_size": 10.1}}, "median minutes for one hole on 32 CPUs, with each functional starting from the last one's orbitals": {"PBEsol": 5.6, "r²SCAN": 5.5, "HSE06": 55.9}, "run_times": ["single points of the ground state in VASP, in PBEsol, then r²SCAN, then HSE06, 4 runs (270 atoms): 4,042 to 5,835 s each on 32 vCPUs (AMD EPYC, Intel Xeon).", "single points with a core hole in VASP, in PBEsol, then r²SCAN, then HSE06, 20 runs (270 atoms): 2,311 to 7,268 s each on 32 vCPUs (AMD EPYC, Intel Xeon)."]}